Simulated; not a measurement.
{"formula": "LaAu2ZnGa2", "space_group": "P-3m1", "property": "plasma frequency and Fermi velocity", "method": {"name": "r²SCAN", "program": "The DFT code and BoltzTraP2 26.3.1", "known_error": "In our tests on 28 metals, its plasma frequencies missed the measured ones by 13% in the median and were mostly too high, most of all in the magnets Fe and FeSn, at 1.7 and 2.6 times the measured."}, "notes": ["BoltzTraP2 interpolated the bands from 211 irreducible k-points. The sums over the Fermi surface are at 300 K, without spin–orbit coupling. The plasma frequency is Drude's, unscreened. All electrons are taken to have one mean free path λ, which isn't calculated. Correlations that make electrons heavier are left out."], "structure": {"cell": {"a": 4.396, "c": 7.18}, "sites": [["La", "1a", 0, 0, 0], ["Au", "2d", "1/3", "2/3", 0.3273], ["Zn", "1b", 0, 0, 0.5], ["Ga", "2d", "1/3", "2/3", 0.7229]], "relaxed_in": "r²SCAN", "starting_structure": "a calculated one from the Alexandria database"}, "values": {"plasma_frequency_eV": 5.02, "rms_fermi_velocity_1e5_m_per_s": 6.48, "resistivity_times_mean_free_path_1e-16_ohm_m2": 13.5, "lowest_plasma_frequency_eV": 3.84, "highest_plasma_frequency_eV": 5.52, "resistivity_times_mean_free_path_along_best_axis_1e-16_ohm_m2": 11.7, "resistivity_times_mean_free_path_along_worst_axis_1e-16_ohm_m2": 20.0}, "ground_state": {"method": "r²SCAN", "program": "dft", "energy_above_hull_meV_per_atom": 92, "magnetic_order": "none"}, "notes_on_the_results": {"notes": ["The plasma frequency is 5.52 eV in the ab plane and 3.84 along c, with a root mean square of 5.02. On their own k-mesh, these sums have 0.46 states per eV and atom at the Fermi level.", "The resistivity times λ is 11.7 × 10⁻¹⁶ Ω m² in the ab plane and 20.0 along c, with a harmonic mean of 13.5."]}, "run_times": {"this_property": ["r²SCAN single point with band energies, 2 runs (6 atoms, 450 k-points): 16 s (bands at 82 k-points) and 17 s (bands at 211 k-points) on 4 vCPUs (AMD EPYC).", "r²SCAN single point with band energies (6 atoms, 450 k-points, bands at 320 k-points): 11 s on 16 vCPUs (AMD EPYC).", "BoltzTraP2, band interpolation and Boltzmann transport, 2 runs (6 atoms, 5 bands): 8 s (211 irreducible k-points) and 9 s (82 irreducible k-points) on 4 vCPUs (AMD EPYC).", "Together these used 6.3 vCPU-minutes."]}}